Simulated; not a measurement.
{"formula": "Ba2ZnWO6", "space_group": "Fm-3m", "property": "relaxed structure and ground state", "method": {"name": "r²SCAN+D3", "program": "dft", "in_general": "The crystal is relaxed with density functional theory in a plane-wave PAW code, using r²SCAN+D3, with spin. That is r²SCAN, a meta-GGA functional, with the D3(BJ) correction for dispersion forces. DFT starts from a learned potential's guess (PET-MAD or PET-OMat) where that lies near the starting structure, and from the starting structure too where the guess goes far. A few collinear magnetic orders are tried wherever a moment survives, and the relaxation keeps the starting symmetry unless such an order lowers it. All this is at 0 K, for perfectly ordered crystals, without zero-point energy, spin–orbit coupling or a Hubbard U. D3 adds an attraction between pairs of atoms, whose strength goes by their elements and their numbers of neighbours. It is used with Becke–Johnson damping and without its three-body term. D4 has one, but its pair terms differ too, since they depend on charges and have other fitted numbers. In the binding between layers, chains or molecules, that difference outweighed the triples in about half of 38 crystals that we compared. For some elements the pairs' strength can change abruptly with the number of neighbours, which put steps of up to 75 meV per atom in the energies of their measured crystals as we scaled the cells. Such steps turned up with Cr, Mn, Fe, Co, Ni, Ge, Mo, Tc, Ru, Pd, In, Sn, W, Re, Tl and Pb, though seldom with some of them."}, "notes": ["The dispersion term of r²SCAN+D3 can change abruptly with an atom's number of neighbours. As we scaled measured crystals' cells, this put steps of up to 8 meV per atom in the energies of some with W. We didn't check this crystal or its elements' references for such a step. One could make its cell and energy wrong."], "structure": {"cell": {"a": 8.1}, "sites": [["Ba", "8c", 0.25, 0.25, 0.25], ["Zn", "4a", 0, 0, 0], ["W", "4b", 0.5, 0.5, 0.5], ["O", "24e", 0.2623, 0, 0]], "relaxed_in": "r²SCAN+D3", "starting_structure": "a calculated one from the Materials Project", "before_relaxation": {"space_group": "Fm-3m", "cell": {"a": 8.261}, "sites": [["Ba", "8c", 0.25, 0.25, 0.25], ["Zn", "4a", 0, 0, 0], ["W", "4b", 0.5, 0.5, 0.5], ["O", "24e", 0.2623, 0, 0]]}}, "values": {"volume_Å3_per_atom": 13.29, "density_g_per_cm3": 7.75, "formation_energy_eV_per_atom": -2.746, "band_gap_eV": 3.41, "least_direct_gap_eV": 3.56, "magnetic_order": "none"}, "notes_on_the_results": {"notes": ["Relaxed Ba₂ZnWO₆: space group Fm-3m, 10 atoms in the primitive cell, 13.29 Å³ per atom, 7.75 g/cm³", "Neighbours: Ba has 12 O at 2.87 Å [BaO₁₂ cuboctahedron]. Zn has 6 O at 2.12 Å [ZnO₆ octahedron]. W has 6 O at 1.93 Å [WO₆ octahedron]. O has 1 W at 1.93 Å, 1 Zn at 2.12 Å (W–O–Zn 180°) and 4 Ba at 2.87 Å. The shortest Ba–Zn distance is 3.51 Å and Ba–W 3.51 Å.", "Formation energy: −2.746 eV per atom, from bcc Ba (space group Im-3m), hcp Zn (space group P6_3/mmc), bcc W (space group Im-3m) and O₂ molecules.", "Magnetism: no moments survive from a start with parallel spins.", "Band gap (r²SCAN+D3): 3.41 eV, indirect, from a point near k = (0.45, 0.45, 0.04) to X. The least direct gap is 3.56 eV, at X. Here k is in the reciprocal axes of the conventional cell."]}, "run_times": {"this_calculation": ["r²SCAN+D3 single point, 2 runs (10 atoms): 6 s (7×7×7 k-mesh) and 9 s (4×4×4 k-mesh, spin-polarised) on 4 vCPUs (Intel Xeon).", "r²SCAN+D3 relaxation (10 atoms, 4×4×4 k-mesh, 5 steps): 9 s on 4 vCPUs (Intel Xeon).", "r²SCAN+D3 single point with band energies, 3 runs (10 atoms, 4×4×4 k-mesh): from 5 s (bands at 17 k-points) to 9 s (bands at 34 k-points) on 4 vCPUs (Intel Xeon), summing to 22 s.", "s-dftd3, D3 dispersion energies at several volumes (10 atoms): 1 s on 4 vCPUs (AMD EPYC).", "Together these used 3.1 vCPU-minutes."]}}